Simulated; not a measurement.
{"formula": "HfPd14Cu", "space_group": "P4/mmm", "property": "Bader charges", "method": {"name": "r²SCAN, with Bader's analysis of the density", "program": "our DFT code", "known_error": "In our tests on over 100 crystals, our DFT code's and VASP's mean charges of an element differed by 0.01 e in the median, and by about 0.3 e at most, in perchlorates, where our DFT code's match a calculation with all the electrons."}, "notes": ["Sites are numbered by element in the order of the structure's list, and are given only where an element's atoms differ by 0.05 e or more.", "A Bader charge is not an oxidation state: in a salt it's usually smaller, and in an alloy it also counts how the atoms share the space.", "Our own script averages the atoms' charges, and gives any maximum of the density on a bond between two like atoms of a non-metal or metalloid to those atoms.", "Electrons between the atoms, as in an electride, count as an atom's unless the density has a maximum there.", "The values leave out spin–orbit coupling."], "values": {"mean_charges_e": {"Hf": 1.87, "Pd": -0.16, "Cu": 0.32}, "charges_of_unlike_sites_e": {"Pd1": 0.0, "Pd2": -0.05, "Pd3": -0.05, "Pd4": -0.28, "Pd5": -0.18}, "mean_basin_volumes_Å3": {"Hf": 11.8, "Pd": 15.5, "Cu": 11.5}}, "structure": {"cell": {"a": 5.545, "c": 7.804}, "sites": [["Hf", "1a", 0, 0, 0], ["Pd", "1b", 0, 0, 0.5], ["Pd", "1d", 0.5, 0.5, 0.5], ["Pd", "2e", 0, 0.5, 0.5], ["Pd", "2f", 0, 0.5, 0], ["Pd", "8r", 0.2509, 0.2509, 0.2458], ["Cu", "1c", 0.5, 0.5, 0]], "relaxed_in": "r²SCAN", "starting_structure": "a calculated one from the Alexandria database"}, "ground_state": {"method": "r²SCAN", "program": "our DFT code", "energy_above_hull_meV_per_atom": 20, "magnetic_order": "none"}, "run_times": {"this_property": ["Our DFT code, r²SCAN single point with Bader charges (16 atoms, 864 k-points): 51 s on 16 vCPUs (Intel Xeon)."]}}